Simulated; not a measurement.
{"formula": "MoBi2S", "space_group": "C2/m", "property": "orbital make-up of the electronic states", "method": {"name": "r²SCAN+rVV10, with Löwdin's projections of the states", "program": "our DFT code", "known_error": "In our tests on 61 crystals, our DFT code and VASP agreed within 0.05 eV on a centre and 1 point on a share nine times in ten, but another choice of orbitals often changes a share by 10 to 60% of itself, and typically moves a centre by 0.1 eV, or by 0.3 for an early metal's d and 0.7 for a metal's p."}, "notes": ["Our DFT code projects the states on free atoms' orbitals, made orthogonal by Löwdin's method, and our own script averages over energy, so counts and shares are approximate.", "A shell's centre is the mean energy of the middle 80% of its filled states, over all its element's atoms, and its marks are the means around their 10% and 90% points. Its count includes its share of the bonds, so a formally empty shell has one too.", "Energies are from the Fermi level, and states are counted down to −17 eV. A shell may have gaps between its marks, so its centre is a mean and needn't be a level. Weight in a distant band can pull a mark far out, and the centre too.", "Densities of states are of both spins, and are converged to about 5%, except beside narrow peaks and in dips. Those at the Fermi level are averaged over about 0.1 eV, so beside a steep edge they take in its tail.", "The rest of the states lies in shells that aren't named, such as most elements' outer s, or in no orbital, as between the atoms. Most metals' empty p shells aren't projected on, so their neighbours' counts and shares take in part of that weight.", "These states are calculated without spin–orbit coupling, which would split Bi 6p."], "structure": {"cell": {"a": 18.795, "b": 3.277, "c": 6.647, "beta": 96.09}, "sites": [["Mo", "4i", 0.2435, 0, 0.3351], ["Bi", "4i", 0.0132, 0, 0.7775], ["Bi", "4i", 0.1706, 0, 0.9168], ["S", "4i", 0.3414, 0, 0.5918]], "relaxed_in": "r²SCAN+rVV10", "starting_structure": "a calculated one from the Alexandria database"}, "values": {"filled_shells": {"Mo 4d": {"electrons_per_atom": 5.3, "centre_eV": -3.25, "lower_mark_eV": -7.4, "upper_mark_eV": -1.3}, "Bi 6s": {"electrons_per_atom": 1.8, "centre_eV": -11.17, "lower_mark_eV": -13.0, "upper_mark_eV": -7.1}, "Bi 6p": {"electrons_per_atom": 3.1, "centre_eV": -2.95, "lower_mark_eV": -7.4, "upper_mark_eV": -1.2}, "S 3p": {"electrons_per_atom": 4.3, "centre_eV": -4.63, "lower_mark_eV": -6.1, "upper_mark_eV": -2.1}}, "states_at_the_fermi_level_per_eV_per_atom": 0.26, "mean_states_per_eV_per_atom_in_ranges_from_the_fermi_level": {"−1.5 to 0 eV": 0.34, "−0.3 to 0 eV": 0.18, "0 to 0.3 eV": 0.44, "0 to 1.5 eV": 0.65}, "shares_at_the_fermi_level_percent": {"Mo 4d": 43, "Bi 6p": 43, "S 3p": 5, "Bi 6s": 5, "the rest": 4}, "states_at_the_fermi_level_per_eV_per_atom_of_its_element": {"Mo 4d": 0.44, "Bi 6s": 0.026, "Bi 6p": 0.22, "S 3p": 0.053}}, "ground_state": {"method": "r²SCAN+rVV10", "program": "our DFT code", "energy_above_hull_meV_per_atom": 59, "magnetic_order": "none"}, "notes_on_the_results": {"notes": ["Within 1.5 eV of the Fermi level the density of states, per eV and atom and averaged over about 0.1 eV, is highest (1.06) at +1.05 eV. Within 1.5 eV of the Fermi level it is lowest (0.17) at −0.55 eV."]}, "run_times": {"this_property": ["Our DFT code, r²SCAN+rVV10 single point with density of states (8 atoms, 726 k-points, 4,000-point k-mesh for the density of states): 1.8 min on 16 vCPUs (Intel Xeon)."]}}